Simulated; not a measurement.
{"formula": "IrSi3", "space_group": "P6_3mc", "property": "relaxed structure and ground state", "method": {"name": "OFR2", "program": "VASP 6.6.1", "in_general": "The crystal is relaxed with density functional theory in VASP, a plane-wave PAW code, using OFR2, a meta-GGA functional that takes the density's Laplacian in place of the orbitals' kinetic energy, with spin. DFT starts from a learned potential's guess (PET-MAD or PET-OMat) where that lies near the starting structure, and from the starting structure too where the guess goes far. A few collinear magnetic orders are tried wherever a moment survives, and the relaxation keeps the starting symmetry unless such an order lowers it. All this is at 0 K, for perfectly ordered crystals, without zero-point energy, spin–orbit coupling, a Hubbard U or long-range dispersion forces. VASP gives the energies, forces and stresses, and our own optimiser moves the atoms and the cell, with the stress corrected for the finite cutoff. In our tests 14 of 17 magnets with up to four atoms gave a result, for 4 to 38 core-hours each, and most larger ones hadn't after three hours on 16 CPUs. Its stress missed its energy's slope by enough to move the volumes of elemental H, Mn and Fe by 4 to 5%, and its forces on Zr were noisy by up to 0.08 eV/Å. Two elements that it doesn't take here converged in it to energies that seem too low by over 0.1 eV per atom, and a compound could do the same.", "caveats": ["In our tests this functional took one or more elements, which it isn't run on, to energies that seem too low by over 0.1 eV per atom. A compound could do the same."]}, "structure": {"cell": {"a": 4.734, "c": 6.358}, "sites": [["Ir", "2b", "1/3", "2/3", 0], ["Si", "6c", 0.1675, 0.8325, 0.3278]], "relaxed_in": "OFR2", "starting_structure": "a calculated one from the Materials Project", "before_relaxation": {"space_group": "P6_3mc", "cell": {"a": 4.778, "c": 6.423}, "sites": [["Ir", "2b", "1/3", "2/3", 0], ["Si", "6c", 0.1673, 0.8327, 0.3268]]}}, "values": {"volume_Å3_per_atom": 15.43, "density_g_per_cm3": 7.44, "formation_energy_eV_per_atom": 0.111, "band_gap_eV": 0.0, "magnetic_order": "none"}, "notes_on_the_results": {"notes": ["Relaxed IrSi₃: space group P6_3mc, 8 atoms in the primitive cell, 15.43 Å³ per atom, 7.44 g/cm³", "Neighbours: Ir has 9 Si (3 at 2.49 and 6 at 2.61 Å). Si has 4 Si (2 at 2.36 and 2 at 2.38 Å) and 3 Ir (1 at 2.49 and 2 at 2.61 Å).", "Formation energy: 0.111 eV per atom, from fcc Ir (space group Fm-3m) and Si (space group Fd-3m).", "Magnetism: no moments survive from a start with parallel spins.", "Band gap (OFR2): none, so it is a metal. The density of states at the Fermi level, averaged over about 0.1 eV, is 0.78 per eV per atom."]}, "run_times": {"this_calculation": ["The learned potential PET-MAD, first guess at the structure, which DFT may not use (8 atoms): 11 s on 4 vCPUs (Intel Xeon).", "VASP, OFR2 single point, 2 runs (8 atoms): 78 s (48 k-points, spin-polarised, light settings) and 1.7 min (567 k-points) on 4 vCPUs (AMD EPYC).", "The learned potential PET-OMat, finite-difference Hessian to precondition DFT's relaxation (8 atoms): 9 s on 4 vCPUs (Intel Xeon).", "VASP, OFR2 relaxation (8 atoms, 245 k-points, 3 steps): 2.2 min on 16 vCPUs (AMD EPYC).", "VASP, OFR2 single point with band energies (8 atoms, 486 k-points, bands at 104 k-points): 68 s on 16 vCPUs (AMD EPYC).", "Together these used 66 vCPU-minutes."]}}